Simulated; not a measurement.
{"title": "HF splitting its H–F bond, from starts over GaF and N, on bare GaN(10-10) (after 1 HF)", "sort": "a cation's further halogenation", "process": "chemical etching, by neutral molecules or atoms in a vacuum, with no ions, light or solvent", "equation": "*GaF + HF(g) → *GaF–F + H (on 1 N)", "notation": "A star marks an atom that is bound to the rest of the solid, a dot a dangling bond, and (g) one molecule or atom in the gas. A cation is written with every halogen that touches it, shared ones included, and without its other anions, so that isn't its valence.", "surface": "bare GaN(10-10). The surface had already been through *Ga + *N + HF(g) → *Ga–F + *N–H. Each earlier step gave the lowest such product that a search found, whatever its barrier.", "molecules": ["HF, hydrogen fluoride"], "series": [{"series": "A molecule parts over two of the surface's atoms (the etchant: HF; the proton's relay: none; the earlier steps: 1 × HF on one cation; the atoms to which its halves are drawn: a cation and N)", "what_changes": "the surface and its site", "here": "bare GaN(10-10); Ga and N"}, {"series": "A molecule parts over two of the surface's atoms (the etchant: HF; the proton's relay: none; the surface: bare GaN(10-10); the atoms to which its halves are drawn: Ga and N; the earlier steps' gas: HF)", "what_changes": "the number of earlier steps on that atom", "here": "1"}, {"series": "A molecule parts over two of the surface's atoms (the etchant: HX; the proton's relay: none; the surface: bare GaN(10-10); the earlier steps: 1 × HX on one Ga; the atoms to which its halves are drawn: Ga and N)", "what_changes": "the halogen X", "here": "F"}], "method": {"slab": "The slab was cut from the bulk crystal, with 4 bilayers and a bare, relaxed back. The lowest 2 are held. For this record DFT relaxed all but the 48 held atoms of the slab's 98 (Ga₄₈N₄₈HF), in a periodic cell of 10.85 by 10.35 Å at 118° (0.99 nm²) that is 22.5 Å high. The cell's sides and the held atoms' places were set beforehand, with our DFT code, another plane-wave PAW code.", "dft": "Plane-wave PAW DFT in VASP 6.6.1, with a cutoff of 500 eV, the Γ point alone, Gaussian smearing of 0.01 eV and a dipole correction. Each gas is one molecule in a box, at the same cutoff. The PAW datasets are VASP's F_GW_new, Ga_d, H_GW and N_GW_new, whose projectors are applied in real space on slabs. Structures were converged on r²SCAN+rVV10's own forces, to 0.03 eV/Å unless a doubt says otherwise, by our optimiser, in which a learned potential only chooses the next point. Each energy is then a single point from a fresh start, with its total moment held at a whole number. Where a closed shell on a slab had orbitals that polarise easily, or a narrow gap, a start with opposed moments was tried too, and a triplet if that won, if the gap was narrow or, in r²SCAN+rVV10, if one atom had filled and empty levels close together. A molecule with a small gap was tried at other total moments. Other methods began from r²SCAN+rVV10's moments, and on a slab kept an open shell's total. The lowest state is given, and that search can miss a lower one. The values in HSE06-D3(BJ), rev-vdW-DF2 and RPBE are such single points on r²SCAN+rVV10's structures, and not those methods' own minima or saddles. RPBE has no dispersion term, so can put a state that dispersion binds, as it does a large adsorbed molecule, far too high. Short launches in RPBE start each run, seed its spins, and print the charges of r²SCAN+rVV10's orbitals, which they then hold still. Their energies and forces, of which VASP can warn, aren't used. HSE06's exact exchange is on VASP's coarser grid (PRECFOCK = Fast), which by an estimate puts about 1% of such cases off by 0.02 to 0.05 eV, or over 10% of a small value.", "search": "Paths were searched with the potential PET-MAD (PET-MAD-S 1.6, learned from r²SCAN without spin), with D3(BJ) added. From 5 choices of reacting atoms it relaxed 240 poses with the bonds half made, tried to climb from 5 of them to saddles, and drove the bonds from 78 other starts, and found 0 paths. The choices were of these sorts: over two bonded atoms; over two atoms that aren't bonded. A path, or another reaction altogether, may exist. Beside those counts, a second search from 25 new starts, with another learned potential, offered DFT no further path.", "zero_point_terms": "They are harmonic, from the vibrations of 12 atoms at and around the reacting bonds, with all the others held. DFT's are from central differences of 0.03 Å, which soften the turning of an X–H, so that a free H₂'s or HF's reads up to about 200i cm⁻¹. "}, "known_errors": ["This sort of step hasn't been checked against measurements. Where 17 saddles from the same search were set against experiments, mostly for small molecules on silicon and metals, r²SCAN+rVV10's energy from the gas was off by 0.38 eV on average (70% of their mean size), and too low in 16. These checks, and any counts of repeated searches, are from calculations in our DFT code, another code. The quickest 26 of 28 steps that were searched afresh in both codes had the same sort of outcome, though in one a search found only a part of the path. Their r²SCAN+rVV10 barriers and other energies differed by a mean 0.018 eV (under 2%), and by at most 0.05 eV but for two reaction energies (0.13 and 0.28 eV), whose searches probably found different products. The other 2 weren't compared.", "In a random 44 steps with a whole barrier, a harder search from another seed moved that by a mean 0.04 eV (3%), and lowered no highest saddle by over 0.05 eV, but in two it found only a barrier 0.3 or 0.5 eV (5 or 48%) higher. Of eight with a partial or stray path, it lowered one by 1.05 eV (75% of those barriers' mean). Of 11 with no barrier, it gave a saddle in one. ", "Energies are electronic ones, extrapolated to no smearing, with no zero-point, thermal or entropy terms and no spin–orbit coupling. They hold for this slab and coverage, and the slab's size wasn't varied for this case.", "A surface that earlier steps prepared may not be in its lowest form. "], "doubts": ["Some of these results are doubtful; see the notes after them."], "reacting_bonds": {"mechanism_searched": "The molecule's F goes to Ga. Its H is drawn towards N, but may end elsewhere.", "where_the_product's_search_began": "over two atoms that aren't bonded", "bonds_to_form": ["Ga85–F99"], "bonds_to_break": ["F99–H100"], "pairs_that_the_search_drew_together": ["N92–H100"]}, "outcome": "No path for this step was found, so the barrier is unknown. The search ended thus: “The search with the potential found no path.” The product is the lowest that a separate search with the potential found, relaxed by DFT.", "values": [{"quantity": "barrier", "definition": "No path was found.", "eV": null}, {"quantity": "reaction energy, with further reactions", "definition": "The energy of the surface after the step less that of the reactants apart. It's negative where the step releases energy. It isn't that of the equation as written, since other bonds have changed too (in the surface after the step, Ga85–F97 parted).", "eV": {"r²SCAN+rVV10": -2.29, "HSE06-D3(BJ)": -2.19, "rev-vdW-DF2": -2.06, "RPBE": -1.73}, "agreement": "The slab's 3 methods with dispersion agree on the sign, and span 0.23 eV, or 10% of r²SCAN+rVV10's value. RPBE, without dispersion, has the same sign as r²SCAN+rVV10.", "zero_point_term_to_add_eV": {"r²SCAN+rVV10": 0.11}}], "states": {"about": "All of these are r²SCAN+rVV10's, unless a key names another method. An atom's number is its place in the cell, and a bonded neighbour is any atom within about 1.3 times the sum of the covalent radii, which at a saddle can be a mere contact. Energies count from the surface before the step, with any arriving gas far away. Stiff vibrations are the harmonic ones above 1300 cm⁻¹, of the atoms around the reacting bonds alone. A slab's gap and edges are those of the whole thin slab at its k-points, surface states and underside included, so they aren't the material's own. Where a molecule has no bound empty level, its LUMO is a state of its box. The dipole is the whole cell's, and is positive where its positive end is on top. Bader's charges are from VASP's smooth valence density, in basins that critic2 found, and in tests lay up to 0.23 e from those of our DFT code (about 6% of Si's, and 10% of H's). ", "in_order": [{"state": "the surface before the step", "is": "a minimum", "stiff_vibrations_per_cm": [3431], "bonded_neighbours_Å": {"Ga85": "F97 1.78, N79 1.93, N81 1.93, N91 1.95", "N92": "Ga86 1.80, Ga73 1.88, Ga75 1.88"}, "bader_charges_e": {"Ga85": 1.76, "N92": -1.51}, "gap_eV": {"r²SCAN+rVV10": 1.98, "HSE06-D3(BJ)": 2.89}, "band_edges_from_the_vacuum_eV": {"r²SCAN+rVV10": {"highest_filled": -6.35, "lowest_empty": -4.37}, "HSE06-D3(BJ)": {"highest_filled": -6.83, "lowest_empty": -3.94}}, "dipole_e_Å": -0.26}, {"state": "the arriving gas", "is": "a molecule of HF", "lengths_Å": {"F99–H100": 0.92}, "stiff_vibrations_per_cm": [4055], "bonded_neighbours_Å": {"F99": "H100 0.92", "H100": "F99 0.92"}, "bader_charges_e": {"F99": -0.77, "H100": 0.77}, "homo_lumo_gap_eV": {"r²SCAN+rVV10": 9.72, "HSE06-D3(BJ)": 10.73}}, {"state": "the surface after the step", "is": "a minimum", "energy_eV": -2.29, "lengths_Å": {"Ga85–F99": 1.79, "F99–H100": 2.23, "N92–H100": 1.03}, "stiff_vibrations_per_cm": [3391, 3430], "bonded_neighbours_Å": {"Ga85": "F99 1.79, N81 1.92, N79 1.94, N91 1.94", "N92": "H100 1.03, Ga86 1.87, Ga73 1.98, Ga75 1.98", "F99": "Ga85 1.79", "H100": "N92 1.03"}, "bader_charges_e": {"Ga85": 1.75, "N92": -1.52, "F99": -0.75, "H100": 0.5, "sum over the atoms from the gas": -0.25}, "gap_eV": {"r²SCAN+rVV10": 1.7, "HSE06-D3(BJ)": 2.59}, "band_edges_from_the_vacuum_eV": {"r²SCAN+rVV10": {"highest_filled": -6.36, "lowest_empty": -4.66}, "HSE06-D3(BJ)": {"highest_filled": -6.86, "lowest_empty": -4.27}}, "dipole_e_Å": -0.43, "other_bonds_since_the_reactants": "Ga87–F97 formed, and Ga85–F97 parted"}]}, "structures": {"about": "Positions in Å of the reacting groups and the atoms that hold them, with the vacuum along +z. The minima and saddles are r²SCAN+rVV10's. The slab is periodic in its plane, so two bonded atoms may be printed a cell apart.", "the surface before the step": "Ga73 -2.48 4.55 14.34; Ga75 0.33 6.08 14.34; N79 -3.39 6.27 14.24; N81 -0.61 7.77 14.25; Ga85 -2.30 7.57 15.17; Ga86 0.08 3.19 14.85; N91 -3.23 9.29 15.11; N92 -0.77 4.76 15.11; F97 -2.13 7.25 16.91", "the surface after the step": "Ga73 -2.55 4.54 14.27; Ga75 0.37 6.16 14.30; N79 -3.40 6.27 14.21; N81 -0.61 7.80 14.26; Ga85 -2.29 7.56 15.13; Ga86 0.11 3.13 14.85; N91 -3.22 9.27 15.13; N92 -0.78 4.76 15.12; F97 0.90 8.60 16.84; F99 -2.11 6.82 16.76; H100 -0.95 5.05 16.09"}, "notes_on_the_results": {"doubts": ["By the surface after the step, Ga85–F97 parted too. The search didn't ask for that, and the energies include it."]}, "run_times": ["search for the lowest product with the learned potential PET-MAD and D3(BJ), 2 runs (98 to 100 atoms): 227 to 289 s each on 16 vCPUs (AMD EPYC).", "r²SCAN+rVV10 relaxation in VASP, with the learned potential PET-MAD choosing the steps, 3 runs (96 to 98 atoms): 533 to 744 s each on 16 vCPUs (AMD EPYC).", "r²SCAN+rVV10 single point in VASP, after a rough start in RPBE, 5 runs (96 to 100 atoms): 260 to 449 s each on 32 vCPUs (AMD EPYC, Intel Xeon).", "r²SCAN+rVV10 relaxation of a molecule in VASP, with the learned potential PET-MAD choosing the steps (2 atoms): 112 s on 8 vCPUs (AMD EPYC).", "r²SCAN+rVV10 single point of a molecule in VASP, after a rough start in RPBE (2 atoms): 94 s on 8 vCPUs (AMD EPYC).", "relaxations with the learned potential PET-MAD and D3(BJ) (98 atoms): 145 s on 8 vCPUs (AMD EPYC).", "search for the step's paths with the learned potential PET-MAD and D3(BJ), 2 runs (100 atoms): 3,422 to 8,399 s each on 16 vCPUs (AMD EPYC).", "starts for a second search with the learned potential PET-MAD and D3(BJ), 2 runs (100 atoms): 206 to 209 s each on 8 vCPUs (AMD EPYC).", "searches for saddles and their ends with a learned potential, and not DFT, 2 runs (100 atoms): 68 to 77 s each on one shared H100.", "r²SCAN+rVV10 relaxation in VASP, with the learned potential PET-MAD choosing the steps, 2 runs (98 to 100 atoms): 459 to 562 s each on 32 vCPUs (AMD EPYC).", "rev-vdW-DF2 single point of a molecule in VASP, after a rough start in RPBE (2 atoms): 34 s on 8 vCPUs (AMD EPYC).", "RPBE single point of a molecule in VASP, after a rough start in RPBE (2 atoms): 20 s on 8 vCPUs (AMD EPYC).", "HSE06-D3(BJ) single point of a molecule in VASP, after a rough start in RPBE (2 atoms): 30 s on 8 vCPUs (AMD EPYC).", "rev-vdW-DF2 single point in VASP, after a rough start in RPBE, 2 runs (98 to 100 atoms): 223 to 257 s each on 16 vCPUs (AMD EPYC, Intel Xeon).", "RPBE single point in VASP, after a rough start in RPBE, 2 runs (98 to 100 atoms): 186 to 207 s each on 16 vCPUs (AMD EPYC, Intel Xeon).", "HSE06-D3(BJ) single point in VASP, after a rough start in RPBE, 2 runs (98 to 100 atoms): 635 to 1,028 s each on 32 vCPUs (AMD EPYC).", "r²SCAN+rVV10 force constants by finite differences in VASP, 2 runs (98 to 100 atoms): 5,536 to 6,860 s each on 32 vCPUs (AMD EPYC).", "r²SCAN+rVV10 force constants by finite differences in VASP (2 atoms): 263 s on 8 vCPUs (AMD EPYC)."]}